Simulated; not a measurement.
{"material": "amorphous Zr₀.₈Sr₀.₂O₁.₁N₀.₄₇ on GaN", "family": "amorphous insulators on GaN and silicon carbide", "design": {"channel": "GaN", "host": "Zr", "guest": "Sr", "share": 0.2, "nitrogen": 0.3}, "what": "one periodic stack of amorphous Zr₀.₈Sr₀.₂O₁.₁N₀.₄₇ and GaN(0001), with two interfaces", "formula": "Ga120Sr8Zr34H18N142O52", "method": "Quenched from the melt with the learned potential PET-MAD, and partly relaxed in r²SCAN with the channel's inner planes held. The barriers use this stack's line-up, HSE06 edges for the channel, and dielectric-dependent PBE0 edges for the vibrating glass. The channel is two mirrored halves, whose backs are capped with hydrogen and face each other across a gap.", "check_against_measurements": {"summary": "Barriers for holes were compared with 18 photoemission values from three groups, mostly of simple oxides on GaN. A change of insulator within one group's values was 0.63 eV off, against 1.03 eV for predicting no change, but among the metal oxides alone it was hardly better than predicting no change. Barriers for electrons failed the same check (1.6 eV off, no better than no change), and oxynitrides, the interface's own dipole and the other properties are unchecked.", "properties": {"barrier for holes": {"bar": "missed, with an error in a change of 0.63 eV, where 0.5 was allowed and predicting no change gives 1.03", "least_change_taken_as_resolved": "0.65 eV"}}, "failed": {"barrier for electrons": "an error in a change of 1.63 eV, against a bar of 0.50 and 1.60 for predicting no change"}}, "known_limit": "Against 12 measured cases on GaN and SiC, ten of this method's conduction edges were within about 0.8 eV, as often high as low. MgO's was about 3 eV too low, and that of an oxide of Al and Ti 1.5 eV too high. So a change in the barrier for electrons between insulators was no better than predicting none.", "caveats": ["By our own rule, a cell is partly crystallised if its cations' strongest Bragg peak is over half a perfect crystal's. Glassy ones have 0.15 to 0.4 of it, and some lie between.", "The hybrid's gaps of these glasses can miss those of real films by about 2 eV either way. Silica's is 9.9 eV against a measured 8.9 (Afanas'ev and Stesmans, 2000), and MgO's barriers on GaN are 2.3 eV for holes and 0.1 for electrons, against a measured 1.2 and 2.8 (Supardan and colleagues, 2019)."], "against_photoemission": "This very pair wasn't compared. In the check's ZrO₂ on GaN, the insulator's conduction edge over the channel's valence edge is 0.32 eV below one group's measured value, and the barrier for holes is 0.75 eV above one group's measured value. Nitrogen moves the valence edge, and this design may miss by another amount.", "quench_ps": 13.8, "partly_crystallised": false, "strongest_bragg_peak_of_the_cations": 0.341, "barriers_ev": {"electrons": 1.095, "holes": -0.242}, "r2scan_gap_at_one_k_point_ev": 1.411, "largest_force_left_ev_angstrom": 0.062, "structure_from_learned_potential": {"lattice_angstrom": [[9.567, 5.524, 0.0], [-9.567, 5.524, 0.0], [0.0, 0.0, 47.405]], "sites_fractional": [["Ga", 0.0037, 0.4988, 0.5926], ["Ga", 0.166, 0.8328, 0.5911], ["Ga", 0.0011, 0.0045, 0.5914], ["Ga", 0.1649, 0.3316, 0.5903], ["Ga", 0.3353, 0.6688, 0.5929], ["Ga", 0.3326, 0.1642, 0.5925], ["Ga", 0.4975, 0.4973, 0.5839], ["Ga", 0.6643, 0.8352, 0.5928], ["Ga", 0.496, 0.9959, 0.5926], ["Ga", 0.667, 0.3329, 0.5946], ["Ga", 0.8326, 0.6636, 0.5842], ["Ga", 0.8292, 0.1615, 0.5952], ["N", 0.1676, 0.6662, 0.5789], ["N", 0.3304, 0.9997, 0.5779], ["N", 0.1692, 0.1674, 0.5778], ["N", 0.3324, 0.5009, 0.5776], ["N", 0.4985, 0.8311, 0.5779], ["N", 0.4993, 0.3307, 0.5785], ["N", 0.6657, 0.6658, 0.578], ["N", 0.8325, 0.9989, 0.5783], ["N", 0.6636, 0.1646, 0.5795], ["N", 0.8372, 0.499, 0.5779], ["N", 0.9979, 0.8345, 0.5781], ["N", 0.9969, 0.33, 0.5787], ["Ga", 0.1667, 0.6663, 0.5374], ["Ga", 0.3339, 0.0003, 0.5371], ["Ga", 0.1675, 0.1668, 0.5368], ["Ga", 0.3311, 0.5005, 0.536], ["Ga", 0.4996, 0.8335, 0.5372], ["Ga", 0.5001, 0.3303, 0.5366], ["Ga", 0.6667, 0.6688, 0.5354], ["Ga", 0.8333, 0.001, 0.5375], ["Ga", 0.6666, 0.1656, 0.5382], ["Ga", 0.8339, 0.4973, 0.5364], ["Ga", 0.0019, 0.8357, 0.5361], ["Ga", 0.9982, 0.3319, 0.5375], ["N", 0.0, 0.5, 0.5236], ["N", 0.1667, 0.8333, 0.5236], ["N", 0.0, 0.0, 0.5236], ["N", 0.1667, 0.3333, 0.5236], ["N", 0.3333, 0.6667, 0.5236], ["N", 0.3333, 0.1667, 0.5236], ["N", 0.5, 0.5, 0.5236], ["N", 0.6667, 0.8333, 0.5236], ["N", 0.5, 0.0, 0.5236], ["N", 0.6667, 0.3333, 0.5236], ["N", 0.8333, 0.6667, 0.5236], ["N", 0.8333, 0.1667, 0.5236], ["Ga", 0.0, 0.5, 0.4823], ["Ga", 0.1667, 0.8333, 0.4823], ["Ga", 0.0, 0.0, 0.4823], ["Ga", 0.1667, 0.3333, 0.4823], ["Ga", 0.3333, 0.6667, 0.4823], ["Ga", 0.3333, 0.1667, 0.4823], ["Ga", 0.5, 0.5, 0.4823], ["Ga", 0.6667, 0.8333, 0.4823], ["Ga", 0.5, 0.0, 0.4823], ["Ga", 0.6667, 0.3333, 0.4823], ["Ga", 0.8333, 0.6667, 0.4823], ["Ga", 0.8333, 0.1667, 0.4823], ["N", 0.1667, 0.6667, 0.4688], ["N", 0.3333, 1.0, 0.4688], ["N", 0.1667, 0.1667, 0.4688], ["N", 0.3333, 0.5, 0.4688], ["N", 0.5, 0.8333, 0.4688], ["N", 0.5, 0.3333, 0.4688], ["N", 0.6667, 0.6667, 0.4688], ["N", 0.8333, 1.0, 0.4688], ["N", 0.6667, 0.1667, 0.4688], ["N", 0.8333, 0.5, 0.4688], ["N", 0.0, 0.8333, 0.4688], ["N", 1.0, 0.3333, 0.4688], ["Ga", 0.1667, 0.6667, 0.4275], ["Ga", 0.3333, 1.0, 0.4275], ["Ga", 0.1667, 0.1667, 0.4275], ["Ga", 0.3333, 0.5, 0.4275], ["Ga", 0.5, 0.8333, 0.4275], ["Ga", 0.5, 0.3333, 0.4275], ["Ga", 0.6667, 0.6667, 0.4275], ["Ga", 0.8333, 1.0, 0.4275], ["Ga", 0.6667, 0.1667, 0.4275], ["Ga", 0.8333, 0.5, 0.4275], ["Ga", 0.0, 0.8333, 0.4275], ["Ga", 1.0, 0.3333, 0.4275], ["N", 0.0, 0.5, 0.414], ["N", 0.1667, 0.8333, 0.414], ["N", 0.0, 0.0, 0.414], ["N", 0.1667, 0.3333, 0.414], ["N", 0.3333, 0.6667, 0.414], ["N", 0.3333, 0.1667, 0.414], ["N", 0.5, 0.5, 0.414], ["N", 0.6667, 0.8333, 0.414], ["N", 0.5, 0.0, 0.414], ["N", 0.6667, 0.3333, 0.414], ["N", 0.8333, 0.6667, 0.414], ["N", 0.8333, 0.1667, 0.414], ["Ga", 0.0, 0.5, 0.3727], ["Ga", 0.1667, 0.8333, 0.3727], ["Ga", 0.0, 0.0, 0.3727], ["Ga", 0.1667, 0.3333, 0.3727], ["Ga", 0.3333, 0.6667, 0.3727], ["Ga", 0.3333, 0.1667, 0.3727], ["Ga", 0.5, 0.5, 0.3727], ["Ga", 0.6667, 0.8333, 0.3727], ["Ga", 0.5, 0.0, 0.3727], ["Ga", 0.6667, 0.3333, 0.3727], ["Ga", 0.8333, 0.6667, 0.3727], ["Ga", 0.8333, 0.1667, 0.3727], ["N", 0.1667, 0.6667, 0.3592], ["N", 0.3333, 1.0, 0.3592], ["N", 0.1667, 0.1667, 0.3592], ["N", 0.3333, 0.5, 0.3592], ["N", 0.5, 0.8333, 0.3592], ["N", 0.5, 0.3333, 0.3592], ["N", 0.6667, 0.6667, 0.3592], ["N", 0.8333, 1.0, 0.3592], ["N", 0.6667, 0.1667, 0.3592], ["N", 0.8333, 0.5, 0.3592], ["N", 0.0, 0.8333, 0.3592], ["N", 1.0, 0.3333, 0.3592], ["H", 0.3333, 1.0, 0.3377], ["H", 0.1667, 0.1667, 0.3377], ["H", 0.3333, 0.5, 0.3377], ["H", 0.5, 0.8333, 0.3377], ["H", 0.6667, 0.6667, 0.3377], ["H", 0.6667, 0.1667, 0.3377], ["H", 0.8333, 0.5, 0.3377], ["H", 0.0, 0.8333, 0.3377], ["H", 1.0, 0.3333, 0.3377], ["Ga", 0.9992, 0.4992, 0.0003], ["Ga", 0.1675, 0.8394, 0.999], ["Ga", 0.9957, 0.0004, 0.0023], ["Ga", 0.1728, 0.3392, 0.9996], ["Ga", 0.3314, 0.6711, 0.9964], ["Ga", 0.3328, 0.167, 0.0079], ["Ga", 0.5055, 0.5063, 0.9989], ["Ga", 0.6642, 0.835, 0.0005], ["Ga", 0.5046, 0.0036, 0.9958], ["Ga", 0.6683, 0.3388, 0.0008], ["Ga", 0.841, 0.6729, 0.0024], ["Ga", 0.8353, 0.168, 0.0006], ["N", 0.1651, 0.6705, 0.0122], ["N", 0.338, 0.0019, 0.0131], ["N", 0.1659, 0.1678, 0.0142], ["N", 0.3382, 0.5051, 0.0125], ["N", 0.4969, 0.8361, 0.0129], ["N", 0.4999, 0.3371, 0.0132], ["N", 0.6707, 0.6702, 0.0136], ["N", 0.83, 0.0009, 0.0145], ["N", 0.6692, 0.1716, 0.0127], ["N", 0.8343, 0.5029, 0.0145], ["N", 0.0043, 0.8394, 0.0149], ["N", 0.0037, 0.3336, 0.0136], ["Ga", 0.1672, 0.6671, 0.0539], ["Ga", 0.3345, 0.9976, 0.0551], ["Ga", 0.1649, 0.1672, 0.0559], ["Ga", 0.3343, 0.5017, 0.0539], ["Ga", 0.4988, 0.8334, 0.0538], ["Ga", 0.5021, 0.3361, 0.0556], ["Ga", 0.6671, 0.6676, 0.0548], ["Ga", 0.8319, 0.9998, 0.0553], ["Ga", 0.6665, 0.1663, 0.0542], ["Ga", 0.8341, 0.5004, 0.0553], ["Ga", 0.0012, 0.834, 0.0555], ["Ga", 0.0003, 0.3332, 0.0547], ["N", 0.0, 0.5, 0.0683], ["N", 0.1667, 0.8333, 0.0683], ["N", 0.0, 0.0, 0.0683], ["N", 0.1667, 0.3333, 0.0683], ["N", 0.3333, 0.6667, 0.0683], ["N", 0.3333, 0.1667, 0.0683], ["N", 0.5, 0.5, 0.0683], ["N", 0.6667, 0.8333, 0.0683], ["N", 0.5, 0.0, 0.0683], ["N", 0.6667, 0.3333, 0.0683], ["N", 0.8333, 0.6667, 0.0683], ["N", 0.8333, 0.1667, 0.0683], ["Ga", 0.0, 0.5, 0.1096], ["Ga", 0.1667, 0.8333, 0.1096], ["Ga", 0.0, 0.0, 0.1096], ["Ga", 0.1667, 0.3333, 0.1096], ["Ga", 0.3333, 0.6667, 0.1096], ["Ga", 0.3333, 0.1667, 0.1096], ["Ga", 0.5, 0.5, 0.1096], ["Ga", 0.6667, 0.8333, 0.1096], ["Ga", 0.5, 0.0, 0.1096], ["Ga", 0.6667, 0.3333, 0.1096], ["Ga", 0.8333, 0.6667, 0.1096], ["Ga", 0.8333, 0.1667, 0.1096], ["N", 0.1667, 0.6667, 0.1231], ["N", 0.3333, 1.0, 0.1231], ["N", 0.1667, 0.1667, 0.1231], ["N", 0.3333, 0.5, 0.1231], ["N", 0.5, 0.8333, 0.1231], ["N", 0.5, 0.3333, 0.1231], ["N", 0.6667, 0.6667, 0.1231], ["N", 0.8333, 1.0, 0.1231], ["N", 0.6667, 0.1667, 0.1231], ["N", 0.8333, 0.5, 0.1231], ["N", 0.0, 0.8333, 0.1231], ["N", 1.0, 0.3333, 0.1231], ["Ga", 0.1667, 0.6667, 0.1644], ["Ga", 0.3333, 1.0, 0.1644], ["Ga", 0.1667, 0.1667, 0.1644], ["Ga", 0.3333, 0.5, 0.1644], ["Ga", 0.5, 0.8333, 0.1644], ["Ga", 0.5, 0.3333, 0.1644], ["Ga", 0.6667, 0.6667, 0.1644], ["Ga", 0.8333, 1.0, 0.1644], ["Ga", 0.6667, 0.1667, 0.1644], ["Ga", 0.8333, 0.5, 0.1644], ["Ga", 0.0, 0.8333, 0.1644], ["Ga", 1.0, 0.3333, 0.1644], ["N", 0.0, 0.5, 0.1779], ["N", 0.1667, 0.8333, 0.1779], ["N", 0.0, 0.0, 0.1779], ["N", 0.1667, 0.3333, 0.1779], ["N", 0.3333, 0.6667, 0.1779], ["N", 0.3333, 0.1667, 0.1779], ["N", 0.5, 0.5, 0.1779], ["N", 0.6667, 0.8333, 0.1779], ["N", 0.5, 0.0, 0.1779], ["N", 0.6667, 0.3333, 0.1779], ["N", 0.8333, 0.6667, 0.1779], ["N", 0.8333, 0.1667, 0.1779], ["Ga", 0.0, 0.5, 0.2191], ["Ga", 0.1667, 0.8333, 0.2191], ["Ga", 0.0, 0.0, 0.2191], ["Ga", 0.1667, 0.3333, 0.2191], ["Ga", 0.3333, 0.6667, 0.2191], ["Ga", 0.3333, 0.1667, 0.2191], ["Ga", 0.5, 0.5, 0.2191], ["Ga", 0.6667, 0.8333, 0.2191], ["Ga", 0.5, 0.0, 0.2191], ["Ga", 0.6667, 0.3333, 0.2191], ["Ga", 0.8333, 0.6667, 0.2191], ["Ga", 0.8333, 0.1667, 0.2191], ["N", 0.1667, 0.6667, 0.2327], ["N", 0.3333, 1.0, 0.2327], ["N", 0.1667, 0.1667, 0.2327], ["N", 0.3333, 0.5, 0.2327], ["N", 0.5, 0.8333, 0.2327], ["N", 0.5, 0.3333, 0.2327], ["N", 0.6667, 0.6667, 0.2327], ["N", 0.8333, 1.0, 0.2327], ["N", 0.6667, 0.1667, 0.2327], ["N", 0.8333, 0.5, 0.2327], ["N", 0.0, 0.8333, 0.2327], ["N", 1.0, 0.3333, 0.2327], ["H", 0.3333, 1.0, 0.2542], ["H", 0.1667, 0.1667, 0.2542], ["H", 0.3333, 0.5, 0.2542], ["H", 0.5, 0.8333, 0.2542], ["H", 0.6667, 0.6667, 0.2542], ["H", 0.6667, 0.1667, 0.2542], ["H", 0.8333, 0.5, 0.2542], ["H", 0.0, 0.8333, 0.2542], ["H", 1.0, 0.3333, 0.2542], ["O", 0.1276, 0.6307, 0.7986], ["Zr", 0.7326, 0.5655, 0.9368], ["Zr", 0.4788, 0.655, 0.9395], ["O", 0.2495, 0.086, 0.6826], ["Zr", 0.0131, 0.8772, 0.9361], ["O", 0.879, 0.6938, 0.9631], ["O", 0.5465, 0.5308, 0.9596], ["Zr", 0.1104, 0.5164, 0.7633], ["O", 0.0093, 0.0905, 0.6839], ["O", 0.7024, 0.2401, 0.6886], ["O", 0.3973, 0.5271, 0.9039], ["O", 0.0176, 0.4929, 0.6323], ["Sr", 0.1063, 0.8487, 0.7833], ["N", 0.5268, 0.028, 0.9567], ["Zr", 0.4643, 0.6826, 0.8744], ["N", 0.2893, 0.6658, 0.7429], ["O", 0.2835, 0.6419, 0.6868], ["Zr", 0.1388, 0.909, 0.8667], ["Zr", 0.789, 0.8674, 0.883], ["N", 0.4383, 0.9337, 0.6851], ["O", 0.8451, 0.1338, 0.7302], ["N", 0.9218, 0.2044, 0.7939], ["Zr", 0.3699, 0.4706, 0.8175], ["Zr", 0.8011, 0.3247, 0.9394], ["O", 0.2311, 0.8994, 0.829], ["N", 0.6998, 0.8898, 0.784], ["Zr", 0.8253, 0.3257, 0.6523], ["Zr", 0.8029, 0.424, 0.7158], ["O", 0.1888, 0.3421, 0.6291], ["O", 0.6992, 0.5327, 0.7149], ["O", 0.7745, 0.0581, 0.8437], ["Zr", 0.0013, 0.1235, 0.8251], ["O", 0.1002, 0.1212, 0.7371], ["O", 0.4748, 0.4205, 0.8422], ["O", 0.976, 0.9389, 0.8548], ["N", 0.2396, 0.3609, 0.685], ["Zr", 0.2263, 0.2208, 0.773], ["O", 0.1738, 0.3826, 0.7438], ["O", 0.1374, 0.8272, 0.6296], ["N", 0.887, 0.8062, 0.6771], ["O", 0.3299, 0.6429, 0.6316], ["Sr", 0.2598, 0.3, 0.8811], ["N", 0.8299, 0.7469, 0.9086], ["O", 0.6742, 0.3722, 0.962], ["O", 0.1208, 0.0855, 0.9182], ["N", 0.691, 0.3721, 0.6323], ["O", 0.3037, 0.0959, 0.874], ["Zr", 0.7004, 0.7287, 0.705], ["Sr", 0.3565, 0.0497, 0.9272], ["O", 0.3292, 0.1581, 0.6322], ["Zr", 0.3592, 0.5476, 0.7137], ["N", 0.6853, 0.9131, 0.6881], ["Zr", 0.8661, 0.2179, 0.8808], ["Zr", 0.6084, 0.8773, 0.8232], ["Zr", 0.9803, 0.7064, 0.6603], ["N", 0.3219, 0.6573, 0.9571], ["O", 0.8193, 0.3271, 0.851], ["Zr", 0.1771, 0.4823, 0.6573], ["Zr", 0.0473, 0.2521, 0.7111], ["O", 0.6985, 0.1642, 0.9084], ["Zr", 0.306, 0.9635, 0.6562], ["Sr", 0.6399, 0.5008, 0.7647], ["N", 0.5462, 0.6588, 0.7383], ["Zr", 0.4996, 0.7813, 0.6607], ["N", 0.9526, 0.516, 0.7452], ["Zr", 0.5245, 0.1301, 0.7678], ["Sr", 0.5504, 0.3974, 0.67], ["O", 0.6496, 0.8302, 0.9616], ["Zr", 0.6587, 0.9889, 0.9357], ["Zr", 0.1793, 0.1851, 0.6558], ["O", 0.997, 0.3673, 0.6842], ["O", 0.1819, 0.9019, 0.7365], ["Zr", 0.7679, 0.217, 0.8144], ["N", 0.8308, 0.1551, 0.6351], ["O", 0.6573, 0.3003, 0.7957], ["O", 0.1665, 0.8796, 0.961], ["O", 0.0854, 0.6829, 0.8617], ["N", 0.5747, 0.8171, 0.9061], ["N", 0.6585, 0.8299, 0.6317], ["Zr", 0.8293, 0.9776, 0.6534], ["O", 0.0301, 0.021, 0.7893], ["O", 0.4419, 0.9496, 0.6292], ["Zr", 0.6298, 0.0459, 0.7068], ["O", 0.2796, 0.545, 0.848], ["O", 0.8533, 0.046, 0.9059], ["O", 0.869, 0.5159, 0.6775], ["O", 0.4034, 0.4123, 0.7774], ["O", 0.972, 0.9978, 0.9635], ["O", 0.8387, 0.1556, 0.96], ["Zr", 0.0595, 0.9397, 0.7075], ["Zr", 0.8746, 0.0164, 0.7618], ["N", 0.6417, 0.7491, 0.8515], ["N", 0.8148, 0.4737, 0.9127], ["O", 0.0186, 0.03, 0.6302], ["O", 0.5702, 0.0439, 0.8059], ["O", 0.0361, 0.2306, 0.8617], ["N", 0.5187, 0.6191, 0.6808], ["O", 0.9919, 0.3266, 0.9138], ["O", 0.9688, 0.463, 0.9626], ["O", 0.1425, 0.849, 0.907], ["O", 0.6203, 0.2746, 0.739], ["Sr", 0.4229, 0.1718, 0.8303], ["O", 0.3426, 0.123, 0.7783], ["Zr", 0.0225, 0.1766, 0.9386], ["Zr", 0.4986, 0.7776, 0.7625], ["Zr", 0.2894, 0.8201, 0.7165], ["N", 0.5013, 0.96, 0.7434], ["O", 0.4308, 0.8264, 0.8509], ["O", 0.8779, 0.8645, 0.7347], ["Zr", 0.2328, 0.7037, 0.8348], ["Sr", 0.8283, 0.5477, 0.8652], ["N", 0.142, 0.8105, 0.6852], ["Sr", 0.1183, 0.6135, 0.9269], ["N", 0.2086, 0.2643, 0.8149], ["O", 0.1758, 0.3089, 0.9616], ["O", 0.4284, 0.6924, 0.8021]]}, "structure_after_r2scan": {"lattice_angstrom": [[9.567, 5.524, 0.0], [-9.567, 5.524, 0.0], [0.0, 0.0, 47.405]], "sites_fractional": [["Ga", 0.0045, 0.4972, 0.5931], ["Ga", 0.1659, 0.8311, 0.5915], ["Ga", 0.0006, 0.0019, 0.5918], ["Ga", 0.1648, 0.3295, 0.5908], ["Ga", 0.3355, 0.6673, 0.5935], ["Ga", 0.3325, 0.1624, 0.5931], ["Ga", 0.4977, 0.4963, 0.585], ["Ga", 0.664, 0.8332, 0.5934], ["Ga", 0.4955, 0.9941, 0.5928], ["Ga", 0.6676, 0.3313, 0.5948], ["Ga", 0.8323, 0.6616, 0.5851], ["Ga", 0.8292, 0.1593, 0.5953], ["N", 0.1681, 0.6649, 0.579], ["N", 0.33, 0.9982, 0.578], ["N", 0.169, 0.1655, 0.578], ["N", 0.3322, 0.4991, 0.5779], ["N", 0.4984, 0.8295, 0.578], ["N", 0.4992, 0.3296, 0.5787], ["N", 0.6657, 0.6645, 0.5779], ["N", 0.8324, 0.9969, 0.5784], ["N", 0.6635, 0.1626, 0.5795], ["N", 0.838, 0.4978, 0.578], ["N", 0.9978, 0.8326, 0.5781], ["N", 0.9975, 0.3287, 0.5788], ["Ga", 0.1669, 0.6662, 0.5377], ["Ga", 0.3337, 0.0001, 0.5374], ["Ga", 0.1674, 0.1666, 0.5372], ["Ga", 0.3313, 0.5004, 0.5365], ["Ga", 0.4996, 0.8333, 0.5376], ["Ga", 0.4999, 0.3303, 0.5369], ["Ga", 0.6667, 0.6686, 0.5358], ["Ga", 0.8332, 0.0007, 0.5378], ["Ga", 0.6665, 0.1653, 0.5384], ["Ga", 0.8342, 0.4975, 0.5368], ["Ga", 0.0016, 0.8354, 0.5365], ["Ga", 0.9984, 0.3318, 0.5378], ["N", 0.0, 0.5, 0.5236], ["N", 0.1667, 0.8333, 0.5236], ["N", 0.0, 0.0, 0.5236], ["N", 0.1667, 0.3333, 0.5236], ["N", 0.3333, 0.6667, 0.5236], ["N", 0.3333, 0.1667, 0.5236], ["N", 0.5, 0.5, 0.5236], ["N", 0.6667, 0.8333, 0.5236], ["N", 0.5, 0.0, 0.5236], ["N", 0.6667, 0.3333, 0.5236], ["N", 0.8333, 0.6667, 0.5236], ["N", 0.8333, 0.1667, 0.5236], ["Ga", 0.0, 0.5, 0.4823], ["Ga", 0.1667, 0.8333, 0.4823], ["Ga", 0.0, 0.0, 0.4823], ["Ga", 0.1667, 0.3333, 0.4823], ["Ga", 0.3333, 0.6667, 0.4823], ["Ga", 0.3333, 0.1667, 0.4823], ["Ga", 0.5, 0.5, 0.4823], ["Ga", 0.6667, 0.8333, 0.4823], ["Ga", 0.5, 0.0, 0.4823], ["Ga", 0.6667, 0.3333, 0.4823], ["Ga", 0.8333, 0.6667, 0.4823], ["Ga", 0.8333, 0.1667, 0.4823], ["N", 0.1667, 0.6667, 0.4688], ["N", 0.3333, 1.0, 0.4688], ["N", 0.1667, 0.1667, 0.4688], ["N", 0.3333, 0.5, 0.4688], ["N", 0.5, 0.8333, 0.4688], ["N", 0.5, 0.3333, 0.4688], ["N", 0.6667, 0.6667, 0.4688], ["N", 0.8333, 1.0, 0.4688], ["N", 0.6667, 0.1667, 0.4688], ["N", 0.8333, 0.5, 0.4688], ["N", 0.0, 0.8333, 0.4688], ["N", 1.0, 0.3333, 0.4688], ["Ga", 0.1667, 0.6667, 0.4275], ["Ga", 0.3333, 1.0, 0.4275], ["Ga", 0.1667, 0.1667, 0.4275], ["Ga", 0.3333, 0.5, 0.4275], ["Ga", 0.5, 0.8333, 0.4275], ["Ga", 0.5, 0.3333, 0.4275], ["Ga", 0.6667, 0.6667, 0.4275], ["Ga", 0.8333, 1.0, 0.4275], ["Ga", 0.6667, 0.1667, 0.4275], ["Ga", 0.8333, 0.5, 0.4275], ["Ga", 0.0, 0.8333, 0.4275], ["Ga", 1.0, 0.3333, 0.4275], ["N", 0.0, 0.5, 0.414], ["N", 0.1667, 0.8333, 0.414], ["N", 0.0, 0.0, 0.414], ["N", 0.1667, 0.3333, 0.414], ["N", 0.3333, 0.6667, 0.414], ["N", 0.3333, 0.1667, 0.414], ["N", 0.5, 0.5, 0.414], ["N", 0.6667, 0.8333, 0.414], ["N", 0.5, 0.0, 0.414], ["N", 0.6667, 0.3333, 0.414], ["N", 0.8333, 0.6667, 0.414], ["N", 0.8333, 0.1667, 0.414], ["Ga", 0.0, 0.5, 0.3727], ["Ga", 0.1667, 0.8333, 0.3727], ["Ga", 0.0, 0.0, 0.3727], ["Ga", 0.1667, 0.3333, 0.3727], ["Ga", 0.3333, 0.6667, 0.3727], ["Ga", 0.3333, 0.1667, 0.3727], ["Ga", 0.5, 0.5, 0.3727], ["Ga", 0.6667, 0.8333, 0.3727], ["Ga", 0.5, 0.0, 0.3727], ["Ga", 0.6667, 0.3333, 0.3727], ["Ga", 0.8333, 0.6667, 0.3727], ["Ga", 0.8333, 0.1667, 0.3727], ["N", 0.1667, 0.6667, 0.3592], ["N", 0.3333, 1.0, 0.3592], ["N", 0.1667, 0.1667, 0.3592], ["N", 0.3333, 0.5, 0.3592], ["N", 0.5, 0.8333, 0.3592], ["N", 0.5, 0.3333, 0.3592], ["N", 0.6667, 0.6667, 0.3592], ["N", 0.8333, 1.0, 0.3592], ["N", 0.6667, 0.1667, 0.3592], ["N", 0.8333, 0.5, 0.3592], ["N", 0.0, 0.8333, 0.3592], ["N", 1.0, 0.3333, 0.3592], ["H", 0.3333, 1.0, 0.3377], ["H", 0.1667, 0.1667, 0.3377], ["H", 0.3333, 0.5, 0.3377], ["H", 0.5, 0.8333, 0.3377], ["H", 0.6667, 0.6667, 0.3377], ["H", 0.6667, 0.1667, 0.3377], ["H", 0.8333, 0.5, 0.3377], ["H", 0.0, 0.8333, 0.3377], ["H", 1.0, 0.3333, 0.3377], ["Ga", 0.9975, 0.4982, 0.9994], ["Ga", 0.168, 0.8406, 0.999], ["Ga", 0.9949, 0.9995, 0.0017], ["Ga", 0.1711, 0.3384, 0.9994], ["Ga", 0.3301, 0.671, 0.9963], ["Ga", 0.3319, 0.1658, 0.0074], ["Ga", 0.5046, 0.5048, 0.9988], ["Ga", 0.6632, 0.8339, 0.0004], ["Ga", 0.5059, 0.0045, 0.9958], ["Ga", 0.6679, 0.3382, 0.001], ["Ga", 0.841, 0.6721, 0.0021], ["Ga", 0.8351, 0.1675, 0.0003], ["N", 0.1633, 0.6699, 0.0121], ["N", 0.3388, 0.002, 0.0135], ["N", 0.1651, 0.1671, 0.014], ["N", 0.3376, 0.5043, 0.0124], ["N", 0.4966, 0.8356, 0.013], ["N", 0.4989, 0.3362, 0.0134], ["N", 0.6704, 0.6692, 0.0134], ["N", 0.8294, 0.0002, 0.0144], ["N", 0.6702, 0.172, 0.0131], ["N", 0.8344, 0.5029, 0.0145], ["N", 0.0036, 0.8392, 0.0148], ["N", 0.0029, 0.3337, 0.0135], ["Ga", 0.1666, 0.6668, 0.0536], ["Ga", 0.3346, 0.9978, 0.0549], ["Ga", 0.1647, 0.1671, 0.0555], ["Ga", 0.3342, 0.5016, 0.0537], ["Ga", 0.4987, 0.8334, 0.0537], ["Ga", 0.5017, 0.3359, 0.0554], ["Ga", 0.6672, 0.6675, 0.0546], ["Ga", 0.8318, 0.9998, 0.0551], ["Ga", 0.6667, 0.1663, 0.0541], ["Ga", 0.8344, 0.5006, 0.0551], ["Ga", 0.0009, 0.8339, 0.0553], ["Ga", 0.0001, 0.3334, 0.0544], ["N", 0.0, 0.5, 0.0683], ["N", 0.1667, 0.8333, 0.0683], ["N", 0.0, 0.0, 0.0683], ["N", 0.1667, 0.3333, 0.0683], ["N", 0.3333, 0.6667, 0.0683], ["N", 0.3333, 0.1667, 0.0683], ["N", 0.5, 0.5, 0.0683], ["N", 0.6667, 0.8333, 0.0683], ["N", 0.5, 0.0, 0.0683], ["N", 0.6667, 0.3333, 0.0683], ["N", 0.8333, 0.6667, 0.0683], ["N", 0.8333, 0.1667, 0.0683], ["Ga", 0.0, 0.5, 0.1096], ["Ga", 0.1667, 0.8333, 0.1096], ["Ga", 0.0, 0.0, 0.1096], ["Ga", 0.1667, 0.3333, 0.1096], ["Ga", 0.3333, 0.6667, 0.1096], ["Ga", 0.3333, 0.1667, 0.1096], ["Ga", 0.5, 0.5, 0.1096], ["Ga", 0.6667, 0.8333, 0.1096], ["Ga", 0.5, 0.0, 0.1096], ["Ga", 0.6667, 0.3333, 0.1096], ["Ga", 0.8333, 0.6667, 0.1096], ["Ga", 0.8333, 0.1667, 0.1096], ["N", 0.1667, 0.6667, 0.1231], ["N", 0.3333, 1.0, 0.1231], ["N", 0.1667, 0.1667, 0.1231], ["N", 0.3333, 0.5, 0.1231], ["N", 0.5, 0.8333, 0.1231], ["N", 0.5, 0.3333, 0.1231], ["N", 0.6667, 0.6667, 0.1231], ["N", 0.8333, 1.0, 0.1231], ["N", 0.6667, 0.1667, 0.1231], ["N", 0.8333, 0.5, 0.1231], ["N", 0.0, 0.8333, 0.1231], ["N", 1.0, 0.3333, 0.1231], ["Ga", 0.1667, 0.6667, 0.1644], ["Ga", 0.3333, 1.0, 0.1644], ["Ga", 0.1667, 0.1667, 0.1644], ["Ga", 0.3333, 0.5, 0.1644], ["Ga", 0.5, 0.8333, 0.1644], ["Ga", 0.5, 0.3333, 0.1644], ["Ga", 0.6667, 0.6667, 0.1644], ["Ga", 0.8333, 1.0, 0.1644], ["Ga", 0.6667, 0.1667, 0.1644], ["Ga", 0.8333, 0.5, 0.1644], ["Ga", 0.0, 0.8333, 0.1644], ["Ga", 1.0, 0.3333, 0.1644], ["N", 0.0, 0.5, 0.1779], ["N", 0.1667, 0.8333, 0.1779], ["N", 0.0, 0.0, 0.1779], ["N", 0.1667, 0.3333, 0.1779], ["N", 0.3333, 0.6667, 0.1779], ["N", 0.3333, 0.1667, 0.1779], ["N", 0.5, 0.5, 0.1779], ["N", 0.6667, 0.8333, 0.1779], ["N", 0.5, 0.0, 0.1779], ["N", 0.6667, 0.3333, 0.1779], ["N", 0.8333, 0.6667, 0.1779], ["N", 0.8333, 0.1667, 0.1779], ["Ga", 0.0, 0.5, 0.2191], ["Ga", 0.1667, 0.8333, 0.2191], ["Ga", 0.0, 0.0, 0.2191], ["Ga", 0.1667, 0.3333, 0.2191], ["Ga", 0.3333, 0.6667, 0.2191], ["Ga", 0.3333, 0.1667, 0.2191], ["Ga", 0.5, 0.5, 0.2191], ["Ga", 0.6667, 0.8333, 0.2191], ["Ga", 0.5, 0.0, 0.2191], ["Ga", 0.6667, 0.3333, 0.2191], ["Ga", 0.8333, 0.6667, 0.2191], ["Ga", 0.8333, 0.1667, 0.2191], ["N", 0.1667, 0.6667, 0.2327], ["N", 0.3333, 1.0, 0.2327], ["N", 0.1667, 0.1667, 0.2327], ["N", 0.3333, 0.5, 0.2327], ["N", 0.5, 0.8333, 0.2327], ["N", 0.5, 0.3333, 0.2327], ["N", 0.6667, 0.6667, 0.2327], ["N", 0.8333, 1.0, 0.2327], ["N", 0.6667, 0.1667, 0.2327], ["N", 0.8333, 0.5, 0.2327], ["N", 0.0, 0.8333, 0.2327], ["N", 1.0, 0.3333, 0.2327], ["H", 0.3333, 1.0, 0.2542], ["H", 0.1667, 0.1667, 0.2542], ["H", 0.3333, 0.5, 0.2542], ["H", 0.5, 0.8333, 0.2542], ["H", 0.6667, 0.6667, 0.2542], ["H", 0.6667, 0.1667, 0.2542], ["H", 0.8333, 0.5, 0.2542], ["H", 0.0, 0.8333, 0.2542], ["H", 1.0, 0.3333, 0.2542], ["O", 0.1249, 0.6263, 0.7985], ["Zr", 0.7298, 0.5644, 0.9369], ["Zr", 0.4699, 0.649, 0.9396], ["O", 0.2464, 0.0762, 0.6829], ["Zr", 0.014, 0.8748, 0.9362], ["O", 0.8804, 0.6913, 0.9631], ["O", 0.5406, 0.5265, 0.9595], ["Zr", 0.1083, 0.505, 0.7643], ["O", 0.0073, 0.0825, 0.6842], ["O", 0.7045, 0.2313, 0.6883], ["O", 0.3821, 0.522, 0.9045], ["O", 0.0185, 0.4894, 0.6325], ["Sr", 0.108, 0.8482, 0.7835], ["N", 0.5323, 0.0347, 0.9571], ["Zr", 0.4605, 0.6772, 0.8743], ["N", 0.2888, 0.6534, 0.7433], ["O", 0.2855, 0.6332, 0.6872], ["Zr", 0.1337, 0.8996, 0.8667], ["Zr", 0.7888, 0.8623, 0.8827], ["N", 0.4374, 0.924, 0.6852], ["O", 0.8443, 0.1244, 0.7302], ["N", 0.9179, 0.2017, 0.7941], ["Zr", 0.3694, 0.4647, 0.8181], ["Zr", 0.7897, 0.3158, 0.9394], ["O", 0.2262, 0.8907, 0.8296], ["N", 0.6973, 0.8831, 0.7844], ["Zr", 0.8246, 0.3195, 0.6523], ["Zr", 0.8006, 0.4123, 0.7158], ["O", 0.1864, 0.3348, 0.6294], ["O", 0.6961, 0.5205, 0.7149], ["O", 0.7688, 0.0535, 0.8437], ["Zr", 0.9968, 0.1217, 0.8246], ["O", 0.0995, 0.111, 0.737], ["O", 0.4682, 0.4114, 0.8442], ["O", 0.9713, 0.9299, 0.8552], ["N", 0.24, 0.3521, 0.6855], ["Zr", 0.2239, 0.217, 0.773], ["O", 0.174, 0.37, 0.7451], ["O", 0.1353, 0.8233, 0.6296], ["N", 0.8877, 0.7975, 0.6778], ["O", 0.3298, 0.6375, 0.6318], ["Sr", 0.2566, 0.2935, 0.8806], ["N", 0.826, 0.7422, 0.909], ["O", 0.6711, 0.3714, 0.9627], ["O", 0.1155, 0.0805, 0.9181], ["N", 0.6919, 0.3699, 0.6324], ["O", 0.2985, 0.0861, 0.8744], ["Zr", 0.7005, 0.7206, 0.7053], ["Sr", 0.3572, 0.0389, 0.9255], ["O", 0.3302, 0.156, 0.6325], ["Zr", 0.3591, 0.5373, 0.7146], ["N", 0.6843, 0.9041, 0.6885], ["Zr", 0.8576, 0.2096, 0.8803], ["Zr", 0.6047, 0.8712, 0.8232], ["Zr", 0.9811, 0.6977, 0.6605], ["N", 0.316, 0.6573, 0.9572], ["O", 0.8119, 0.3211, 0.8511], ["Zr", 0.1771, 0.4749, 0.6579], ["Zr", 0.0469, 0.2431, 0.7117], ["O", 0.6911, 0.1566, 0.9082], ["Zr", 0.3059, 0.9564, 0.6568], ["Sr", 0.6393, 0.489, 0.7647], ["N", 0.5461, 0.6491, 0.7388], ["Zr", 0.4978, 0.7707, 0.6617], ["N", 0.9507, 0.4985, 0.7452], ["Zr", 0.5175, 0.1183, 0.7679], ["Sr", 0.5471, 0.3926, 0.6698], ["O", 0.6442, 0.8249, 0.9618], ["Zr", 0.6554, 0.9823, 0.9356], ["Zr", 0.1774, 0.177, 0.6564], ["O", 0.998, 0.3574, 0.6839], ["O", 0.1793, 0.8889, 0.7366], ["Zr", 0.7617, 0.212, 0.8142], ["N", 0.8313, 0.1499, 0.6349], ["O", 0.6493, 0.2934, 0.7958], ["O", 0.1706, 0.8931, 0.962], ["O", 0.0784, 0.6727, 0.8621], ["N", 0.5656, 0.8099, 0.9068], ["N", 0.658, 0.8214, 0.6321], ["Zr", 0.8268, 0.9716, 0.6537], ["O", 0.0273, 0.0181, 0.7896], ["O", 0.4409, 0.9466, 0.6291], ["Zr", 0.6266, 0.037, 0.7072], ["O", 0.2752, 0.5382, 0.8483], ["O", 0.8446, 0.0378, 0.9066], ["O", 0.8707, 0.5076, 0.6779], ["O", 0.4054, 0.4041, 0.7787], ["O", 0.9674, 0.994, 0.9633], ["O", 0.8358, 0.152, 0.9602], ["Zr", 0.0593, 0.93, 0.7078], ["Zr", 0.8718, 0.0065, 0.7616], ["N", 0.6393, 0.7432, 0.8518], ["N", 0.8016, 0.464, 0.9128], ["O", 0.0159, 0.0225, 0.6304], ["O", 0.5635, 0.0361, 0.8058], ["O", 0.0292, 0.2204, 0.8625], ["N", 0.5179, 0.6105, 0.6813], ["O", 0.982, 0.3196, 0.9136], ["O", 0.9625, 0.4579, 0.962], ["O", 0.1378, 0.8396, 0.9074], ["O", 0.6197, 0.2601, 0.7391], ["Sr", 0.4195, 0.1649, 0.8305], ["O", 0.3361, 0.1133, 0.7785], ["Zr", 0.0172, 0.1721, 0.9381], ["Zr", 0.4976, 0.7675, 0.7628], ["Zr", 0.2866, 0.8071, 0.7167], ["N", 0.4975, 0.9484, 0.7436], ["O", 0.4264, 0.8185, 0.8512], ["O", 0.8759, 0.8538, 0.7355], ["Zr", 0.2258, 0.6942, 0.835], ["Sr", 0.8183, 0.5393, 0.8652], ["N", 0.1432, 0.8016, 0.6851], ["Sr", 0.1134, 0.5911, 0.9242], ["N", 0.2046, 0.2623, 0.8151], ["O", 0.1668, 0.3068, 0.9616], ["O", 0.4272, 0.6844, 0.8025]]}, "definitions": "The barrier for holes is the channel's valence edge less the insulator's, and that for electrons is the insulator's conduction edge less the channel's. By our own rule, the glass's valence edge passes over one filled level for every 20 anions, which in oxides usually puts it 0.2 to 0.7 eV under the highest, and with nitrogen can put it further. Its conduction edge passes over up to as many empty levels that are spread over fewer than ten atoms.", "run_times": ["r²SCAN and HSE06 on the channel's crystal (4 atoms): 11 s on 16 vCPUs (Intel Xeon).", "melt, quench and vibrations of the glass with PET-MAD, 6 runs (103 atoms): 881 to 2,133 s each on 4 vCPUs (AMD EPYC, Intel Xeon).", "r²SCAN relaxation of the glass in the DFT code, 6 runs (103 atoms): 178 to 1,825 s each on 16 vCPUs (AMD EPYC).", "levels of the glass in the DFT code, once with HSE06 and twice with dielectric-dependent PBE0, 6 runs (103 atoms): 225 to 472 s each on 16 vCPUs (AMD EPYC, Intel Xeon).", "melt and quench of the insulator on the channel with PET-MAD, 10 runs (284 atoms): 1,249 to 4,501 s each on 16 vCPUs (AMD EPYC).", "r²SCAN relaxation of the stack in the DFT code, 10 runs (374 atoms): 366 to 1,311 s each on 16 vCPUs (AMD EPYC, Intel Xeon)."]}